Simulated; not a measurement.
{"formula": "CuF2", "space_group": "Pbcn", "property": "Bader charges", "method": {"name": "r²SCAN+U (U = 3 eV on Cu), with Bader's analysis of the density", "program": "our DFT code", "known_error": "In our tests on over 100 crystals, our DFT code's and VASP's mean charges of an element differed by 0.01 e in the median, and by about 0.3 e at most, in perchlorates, where our DFT code's match a calculation with all the electrons."}, "notes": ["A Bader charge is not an oxidation state: in a salt it's usually smaller, and in an alloy it also counts how the atoms share the space.", "Our own script averages the atoms' charges, and gives any maximum of the density on a bond between two like atoms of a non-metal or metalloid to those atoms.", "The remaining notes are on the crystal's structure and ground state.", "In our tests on five chlorides and bromides, the gap in r²SCAN with a U was up to 1.5 eV too narrow. We have tested no fluoride, whose gap may be several eV too narrow.", "r²SCAN+U can choose the wrong magnetic order, or give one to a crystal that really has none."], "values": {"mean_charges_e": {"Cu": 1.46, "F": -0.73}, "mean_basin_volumes_Å3": {"Cu": 9.1, "F": 12.4}}, "structure": {"cell": {"a": 4.499, "b": 5.377, "c": 5.598}, "sites": [["Cu", "4c", 0, 0.1567, 0.25], ["F", "8d", 0.2425, 0.1004, 0.6109]], "relaxed_in": "r²SCAN+U (U = 3 eV on Cu)", "starting_structure": "a calculated one from the Open Quantum Materials Database"}, "ground_state": {"method": "r²SCAN+U", "program": "our DFT code", "energy_above_hull_meV_per_atom": 7, "magnetic_order": "antiferromagnetic"}, "notes_on_the_results": {"notes": ["The remaining notes are on the crystal's structure and ground state.", "The crystal lies 7 meV per atom above another structure of this formula, a measured one (COD 1533167) in space group P2_1/c."]}, "run_times": {"this_property": ["Our DFT code, r²SCAN+U single point with Bader charges (12 atoms, 300 k-points, spin-polarised): 1.9 min on 4 vCPUs (AMD EPYC)."]}}